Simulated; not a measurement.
{"formula": "Sm3FeGaS7", "space_group": "P6_3", "property": "band gap and magnetic moments under pressure", "method": {"name": "r²SCAN, from cells of slightly less and more volume with the shape and atoms relaxed, at 0 K", "program": "our DFT code", "known_error": "In our tests of r²SCAN on nine mostly stiff crystals without moments, the gap's dE/d ln V was on average 1.0 eV from the measured one and its dE/dP 7 meV per GPa, though a soft crystal's error per GPa can be many times that, and those tests say nothing of a magnet's slopes; none of those tests used our PAW files with 4f in the core."}, "notes": ["With 4f held in the core, the band edges are those of the other electrons, and the real crystal may have a 4f level between them.", "The remaining notes are on the crystal's structure and ground state.", "Sm is calculated as trivalent, with its 4f electrons held in the core, so their moment and levels are left out. Its PAW file is pslibrary's, regenerated with an added f projector that was set by agreement with VASP.", "Sm's empty 4f level may really lie below the conduction band, and narrow the gap.", "r²SCAN can choose the wrong magnetic order, or give one to a crystal that really has none."], "caution": "Some of these results are doubtful; see the notes after them.", "structure": {"cell": {"a": 9.796, "c": 6.172}, "sites": [["Sm", "6c", 0.1539, 0.3767, 0], ["Fe", "2a", 0, 0, 0.1801], ["Ga", "2b", "1/3", "2/3", 0.5766], ["S", "2b", "1/3", "2/3", 0.2131], ["S", "6c", 0.091, 0.5696, 0.7285], ["S", "6c", 0.0993, 0.2348, 0.4204]], "relaxed_in": "r²SCAN", "starting_structure": "a measured one from the Crystallography Open Database"}, "values": {"gap_slope_with_pressure_meV_per_GPa": -14.8, "gap_slope_with_log_volume_eV": 0.96, "least_direct_gap_slope_with_log_volume_eV": 0.28, "log_moment_slope_with_log_volume": 0.15, "hydrostatic_bulk_modulus_GPa": 64.8}, "ground_state": {"method": "r²SCAN", "program": "our DFT code", "energy_above_hull_meV_per_atom": 3, "band_gap_eV": 0.73, "magnetic_order_without_4f_moments": "antiferromagnetic"}, "notes_on_the_results": {"notes": ["With 2% less and more volume (steps of 0.02 in ln V), and the shape and atoms relaxed, in the same magnetic order, the pressure changes by +1.35 and −1.24 GPa, which is a bulk modulus of 64.8 GPa. Each 1% of volume changes a by 0.32% and c by 0.36%.", "The r²SCAN gap changes by −20 meV when squeezed and by +18 meV when stretched, so dE/d ln V is 0.96 eV and dE/dP is −14.8 meV per GPa.", "The least direct gap changes by −6 meV when squeezed and by +5 meV when stretched, so its dE/d ln V is 0.28 eV and its dE/dP is −4.4 meV per GPa.", "The integral of the spin density's size, which is 0.32 μB per atom, changes by −0.31% when squeezed and by +0.30% when stretched, so d ln m/d ln V is 0.15.", "A slope of under 1 eV in the volume is within the method's error, so even its sign is unsure.", "The remaining notes are on the crystal's structure and ground state.", "A distortion to a lower symmetry strains the crystal by up to 0.5% and shifts atoms by up to 0.04 Å, which is averaged out in the structure that is given.", "Without a U, the gap in r²SCAN of a compound with moments on an open d shell can be several times too narrow."]}, "run_times": {"this_property": ["Our DFT code, r²SCAN relaxation in a fixed cell, 9 runs (24 atoms, 80 k-points, spin-polarised): from 1.8 min (1 step) to 7.8 min (5 steps) on 16 vCPUs (AMD EPYC), summing to 41 min.", "Our DFT code, r²SCAN single point with band energies, 3 runs (24 atoms, 80 k-points, bands at 101 k-points, spin-polarised): 2.1 to 3.0 min each on 16 vCPUs (AMD EPYC), summing to 7.5 min.", "Together these used 13 vCPU-hours."]}}